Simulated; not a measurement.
{"material": "amorphous La₄₆Hf₃₇Zr₁₇ oxide", "family": "amorphous high-κ oxides", "design": {"base": "La", "second": "Hf", "second_percent": 37, "third": "Zr", "third_percent": 17, "fourth": null, "fourth_percent": 0, "nitrogen": 0}, "nominal_atomic_percent": {"Hf": 13.36, "La": 16.61, "O": 63.9, "Zr": 6.14}, "method": "One cell of this glass, which learned potentials quenched from the melt and DFT then relaxed. One cell's values scatter about the glass's. Springs kept the hot anions from pairing. So fast a quench leaves more disorder than a real glass has, and the composition may really crystallise or unmix. VASP then calculated the cells in r²SCAN+rVV10 at one k-point, without spin. A cell counts as relaxed if no force is over 0.15 eV/Å. A learned potential proposes how the ions follow a strain or a field, and directions in which it slides are pinned. That can leave one cell's modulus a fifth too high. The moduli are Voigt's averages, an upper bound. Neighbours are counted within 1.32 times the cation's usual distance to its three nearest anions, and their means are over the cations. The mean bond length averages each kind of bond's median. The formation energy is from the elements' crystals and molecules, whose runs had their own cutoff and k-meshes, with no correction. The electrons' responses are plain r²SCAN's. The spectrum is of independent electrons on a finer mesh, with the empty bands raised by HSE06's shift. Tauc's line is fitted where α is 30,000 to 200,000 per cm, and no gap is given where it ends well below the cells' lowest transitions. The index is at 633 nm, from ε∞ in a finite field, with that spectrum's dispersion.", "check_against_measurements": {"summary": "Against measurements on dense films and bulk glasses of oxides and oxynitrides, this method's mean error, and its root-mean-square error in a change, were: density 1% low and 5% (45 cases); Young's modulus 18% low and 21% (29 cases); index 1% high and 3% (34 cases); dielectric constant κ 3% low and 37% (76 cases); Tauc gap 13% low and 23% (31 cases, and 1 with no value). Over amorphous materials of all sorts, they were 1% high and 2% for 50 bond lengths, and 1% high and 13% for 53 coordination numbers. No formation energy or thermal conductivity was compared.", "properties": {"density": {"bar": "met", "least_change_taken_as_resolved": "12%"}, "Young's modulus": {"bar": "missed, with an error in a change of 21% (23% among films), against a bar of 11% and 64% for predicting no change", "least_change_taken_as_resolved": "26%"}, "refractive index": {"bar": "missed, with an error in a change of 4.1% among films, against a bar of 3.5% and 19% for predicting no change", "least_change_taken_as_resolved": "7%"}, "dielectric constant κ": {"bar": "missed, with an error in a change of 37% (45% among films), against a bar of 15% and 90% for predicting no change", "least_change_taken_as_resolved": "57%"}, "Tauc gap": {"bar": "missed, with an error in a change of 23%, against a bar of 9% and 39% for predicting no change", "least_change_taken_as_resolved": "26%"}, "mean bond length": {"bar": "missed, with an error in a change of 2.7% among films, against a bar of 2% and 22% for predicting no change", "least_change_taken_as_resolved": "4%"}, "mean coordination number": {"bar": "missed, with an error in a change of 13% (15% among films), against a bar of 10% and 69% for predicting no change", "least_change_taken_as_resolved": "17%"}}}, "known_limit": "In the comparison with measurements, five of nine films with much La or Zr had a calculated κ of 1.6 to 1.8 times the measured one, though two of LaLuO₃ had a third too little. So a rise in κ that comes from adding either may not be real.", "atoms_in_the_cell": {"Hf": 13, "La": 16, "O": 62, "Zr": 6}, "density_g_per_cm3": 7.054, "youngs_modulus_gpa": 102.848, "mean_coordination": 6.371, "mean_bond_length_angstrom": 2.284, "formation_energy_ev_per_atom": -3.73, "static_dielectric_constant": 21.172, "refractive_index": 2.065, "tauc_gap_ev": 5.494, "bulk_modulus_gpa": 85.051, "shear_modulus_gpa": 39.604, "electronic_dielectric_constant": 4.137, "hse06_gap_between_levels_at_gamma_ev": 5.205, "failures": [], "structure_from_the_learned_potential": {"cubic_cell_side_angstrom": 11.283, "positions_angstrom": {"Hf": [[9.309, 8.84, 1.459], [6.116, 9.524, 10.897], [3.231, 4.504, 6.086], [4.986, 9.98, 3.33], [10.673, 5.124, 5.998], [6.367, 4.499, 1.771], [4.487, 7.321, 4.987], [1.209, 8.308, 0.227], [2.109, 0.159, 1.662], [10.362, 7.592, 9.129], [0.168, 2.663, 1.036], [1.047, 8.691, 6.921], [7.661, 6.734, 4.411]], "La": [[2.674, 0.727, 9.49], [10.168, 5.588, 2.107], [6.006, 1.194, 1.163], [8.835, 3.176, 10.12], [6.732, 0.767, 8.65], [10.63, 1.671, 6.941], [5.103, 1.729, 5.06], [1.088, 4.642, 9.063], [4.807, 4.059, 9.499], [8.6, 2.411, 3.801], [3.815, 7.419, 9.071], [2.907, 4.402, 1.232], [1.432, 7.662, 3.689], [7.052, 4.365, 6.832], [8.131, 9.996, 4.8], [10.326, 11.002, 9.911]], "O": [[9.781, 10.424, 2.674], [7.199, 4.71, 11.211], [6.15, 8.419, 4.229], [7.874, 5.273, 2.952], [8.647, 7.021, 0.751], [10.503, 8.771, 10.838], [0.09, 6.812, 7.281], [9.017, 0.955, 8.442], [11.145, 7.857, 1.782], [3.805, 8.215, 3.212], [2.233, 6.899, 1.48], [8.145, 7.928, 6.071], [10.851, 9.306, 8.172], [4.844, 3.516, 6.689], [2.639, 9.539, 8.008], [3.217, 5.812, 4.63], [5.853, 7.476, 11.016], [2.61, 8.11, 5.75], [9.438, 5.82, 9.592], [4.232, 10.625, 5.115], [6.547, 11.266, 3.505], [3.139, 5.469, 7.884], [8.661, 8.05, 3.251], [4.901, 5.741, 2.12], [10.354, 3.928, 7.745], [9.618, 3.279, 1.685], [3.952, 0.247, 2.392], [0.705, 0.684, 8.518], [6.865, 3.102, 8.751], [8.739, 5.394, 5.573], [5.563, 9.275, 8.935], [2.122, 1.891, 0.615], [8.304, 8.225, 9.163], [1.015, 3.906, 2.613], [5.969, 5.925, 5.223], [7.58, 1.498, 10.887], [4.972, 7.981, 6.844], [4.471, 0.645, 7.687], [1.289, 4.001, 6.179], [9.599, 0.535, 4.982], [1.392, 10.432, 0.065], [3.243, 8.567, 11.05], [10.65, 1.824, 10.75], [0.128, 9.335, 5.286], [6.446, 6.289, 8.531], [3.179, 2.991, 4.547], [7.25, 2.325, 5.678], [4.985, 3.318, 0.627], [5.183, 0.031, 10.596], [0.991, 1.017, 5.228], [0.613, 1.273, 2.662], [1.456, 9.991, 2.895], [3.756, 5.754, 10.773], [1.023, 7.164, 9.844], [10.492, 3.321, 4.886], [2.767, 3.055, 9.356], [6.397, 2.857, 2.92], [7.944, 9.881, 0.265], [0.603, 4.385, 0.063], [11.121, 6.051, 4.262], [5.326, 9.328, 1.438], [6.653, 10.188, 6.802]], "Zr": [[11.275, 10.947, 4.014], [1.18, 2.806, 4.308], [4.406, 10.062, 7.011], [7.644, 6.508, 10.374], [4.228, 7.47, 1.193], [6.94, 8.209, 7.623]]}}, "structure_relaxed_by_dft": {"cubic_cell_side_angstrom": 11.271, "positions_angstrom": {"Hf": [[9.297, 8.823, 1.463], [6.112, 9.529, 10.879], [3.231, 4.502, 6.074], [4.993, 9.969, 3.325], [10.655, 5.122, 5.99], [6.36, 4.491, 1.78], [4.476, 7.317, 4.973], [1.216, 8.304, 0.225], [2.11, 0.162, 1.652], [10.351, 7.58, 9.118], [0.182, 2.655, 1.044], [1.038, 8.668, 6.913], [7.639, 6.727, 4.406]], "La": [[2.653, 0.719, 9.468], [10.157, 5.569, 2.102], [5.98, 1.194, 1.17], [8.846, 3.174, 10.12], [6.717, 0.777, 8.632], [10.595, 1.664, 6.933], [5.108, 1.718, 5.064], [1.085, 4.658, 9.046], [4.805, 4.049, 9.492], [8.587, 2.375, 3.784], [3.809, 7.419, 9.062], [2.899, 4.411, 1.239], [1.433, 7.651, 3.681], [7.051, 4.367, 6.829], [8.134, 9.973, 4.793], [10.283, 10.973, 9.912]], "O": [[9.785, 10.413, 2.664], [7.197, 4.704, 11.211], [6.149, 8.403, 4.219], [7.867, 5.268, 2.95], [8.614, 7.018, 0.764], [10.493, 8.743, 10.83], [0.083, 6.781, 7.278], [8.994, 0.918, 8.424], [11.126, 7.836, 1.777], [3.81, 8.216, 3.205], [2.238, 6.898, 1.472], [8.144, 7.91, 6.068], [10.832, 9.289, 8.156], [4.839, 3.515, 6.703], [2.627, 9.539, 8.001], [3.19, 5.819, 4.621], [5.845, 7.488, 10.987], [2.619, 8.109, 5.754], [9.438, 5.809, 9.609], [4.235, 10.621, 5.101], [6.558, 11.257, 3.493], [3.126, 5.477, 7.869], [8.635, 8.048, 3.241], [4.914, 5.753, 2.139], [10.314, 3.927, 7.728], [9.608, 3.258, 1.683], [3.954, 0.24, 2.384], [0.68, 0.682, 8.503], [6.871, 3.108, 8.75], [8.728, 5.395, 5.567], [5.568, 9.295, 8.915], [2.143, 1.911, 0.634], [8.299, 8.207, 9.147], [1.021, 3.9, 2.616], [5.949, 5.913, 5.22], [7.573, 1.489, 10.875], [4.97, 7.979, 6.834], [4.455, 0.65, 7.67], [1.287, 3.999, 6.172], [9.605, 0.512, 4.986], [1.379, 10.437, 0.049], [3.242, 8.581, 11.046], [10.655, 1.804, 10.753], [0.135, 9.308, 5.27], [6.427, 6.273, 8.524], [3.185, 2.996, 4.54], [7.256, 2.322, 5.688], [4.978, 3.323, 0.645], [5.158, 0.046, 10.581], [1.002, 1.004, 5.231], [0.617, 1.265, 2.66], [1.464, 9.968, 2.871], [3.761, 5.761, 10.766], [1.046, 7.166, 9.82], [10.478, 3.313, 4.872], [2.754, 3.057, 9.353], [6.392, 2.848, 2.932], [7.95, 9.878, 0.24], [0.575, 4.389, 0.071], [11.115, 6.039, 4.257], [5.336, 9.326, 1.434], [6.653, 10.179, 6.781]], "Zr": [[0.008, 10.926, 4.007], [1.182, 2.8, 4.32], [4.383, 10.051, 6.998], [7.627, 6.498, 10.364], [4.238, 7.47, 1.191], [6.931, 8.211, 7.609]]}}, "run_times": ["melt and quench on the learned potential PET-MAD-S 1.6 (with VASP's single points, to correct its pressure), 6 runs (97 atoms): 4,386 to 8,925 s each on 4 vCPUs (AMD EPYC, Intel Xeon).", "r²SCAN+rVV10 relaxation in VASP, 6 runs (97 atoms): 465 to 2,498 s each on 16 vCPUs (AMD EPYC, Intel Xeon).", "r²SCAN response to a field in VASP, 4 runs (97 atoms): 2,237 to 3,232 s each on 16 vCPUs (AMD EPYC).", "r²SCAN+rVV10 force constants in VASP, 4 runs (97 atoms): 808 to 2,597 s each on 16 vCPUs (AMD EPYC).", "r²SCAN+rVV10 elastic constants in VASP, 6 runs (97 atoms): 1,424 to 5,225 s each on 16 vCPUs (AMD EPYC, Intel Xeon).", "HSE06 levels in VASP, 4 runs (97 atoms): 305 to 517 s each on 16 vCPUs (AMD EPYC).", "r²SCAN optical spectrum in VASP, 4 runs (97 atoms): 1,058 to 1,561 s each on 16 vCPUs (AMD EPYC)."]}